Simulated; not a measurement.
{"formula": "La8Ag2Al", "space_group": "C2/m", "property": "Bader charges", "method": {"name": "r²SCAN, with Bader's analysis of the density", "program": "our DFT code", "known_error": "In our tests on over 100 crystals, our DFT code's and VASP's mean charges of an element differed by 0.01 e in the median, and by about 0.3 e at most, in perchlorates, where our DFT code's match a calculation with all the electrons."}, "notes": ["Sites are numbered by element in the order of the structure's list, and are given only where an element's atoms differ by 0.05 e or more.", "A Bader charge is not an oxidation state: in a salt it's usually smaller, and in an alloy it also counts how the atoms share the space.", "Our own script averages the atoms' charges, and gives any maximum of the density on a bond between two like atoms of a non-metal or metalloid to those atoms.", "Electrons between the atoms, as in an electride, count as an atom's unless the density has a maximum there."], "structure": {"cell": {"a": 16.986, "b": 5.44, "c": 8.89, "beta": 120.67}, "sites": [["La", "4i", 0.0942, 0, 0.4421], ["La", "4i", 0.1817, 0, 0.9721], ["La", "4i", 0.3641, 0, 0.8056], ["La", "4i", 0.4254, 0, 0.2806], ["Ag", "4i", 0.2739, 0, 0.3935], ["Al", "2a", 0, 0, 0]], "relaxed_in": "r²SCAN", "starting_structure": "a calculated one from the Alexandria database"}, "values": {"mean_charges_e": {"La": 0.56, "Ag": -1.37, "Al": -1.71}, "charges_of_unlike_sites_e": {"La1": 0.88, "La2": 0.3, "La3": 0.98, "La4": 0.06}, "mean_basin_volumes_Å3": {"La": 31.3, "Ag": 32.3, "Al": 38.5}}, "ground_state": {"method": "r²SCAN", "program": "our DFT code", "energy_above_hull_meV_per_atom": 40, "magnetic_order": "none"}, "run_times": {"this_property": ["Our DFT code, r²SCAN single point with Bader charges (11 atoms, 270 k-points): 17 s on 16 vCPUs (Intel Xeon)."]}}